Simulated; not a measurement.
{"formula": "ZrO2", "space_group": "P2_1/c", "property": "Seebeck coefficient against doping and temperature", "of": {"carriers": "electrons"}, "method": {"name": "Boltzmann equation at a constant relaxation time, on r²SCAN's bands with spin–orbit coupling", "program": "The DFT code and BoltzTraP2 26.3.1", "known_error": "In our only tests with gaps over 1 eV in r²SCAN, on three oxides and TiCoSb, whose gaps reach 2.2 eV, it fell short of all 14 measured coefficients, typically by a third."}, "notes": ["BoltzTraP2 interpolated the bands from 253 k-points that symmetry leaves distinct, and misses further points near the edges by about 1 meV.", "Each mass is that of one parabolic band with as many electrons and the same conductivity or Seebeck coefficient.", "The values without an axis are for grains of all orientations side by side. In so low a symmetry the axes are the conductivity's principal ones, which are found anew at each doping and temperature.", "While one sign of carrier conducts, the coefficient depends on how the relaxation time changes with energy, and not on its length. The second set of values has scattering in proportion to the density of states, which in doped crystals missed measurements by more, nearly always falling short, and sometimes had the wrong sign.", "Doping only moves the Fermi level in the static crystal's bands, which is crude at 10²¹ per cm³. Phonon drag and polarons are left out, and whether the crystal can be so doped or so heated isn't calculated.", "The remaining notes are on the crystal's structure and ground state.", "The gap in r²SCAN is typically 20 to 30% too narrow, by our tests."], "caution": "Some of these results are doubtful; see the notes after them.", "values": {"net_doping_per_cm3": [1e+18, 1e+19, 1e+20, 1e+21], "seebeck_coefficient_microvolt_per_K": {"300 K": [-619, -421, -228, -76], "600 K": [-709, -510, -314, -137], "900 K": [-761, -563, -366, -179]}, "seebeck_coefficient_with_scattering_by_density_of_states_microvolt_per_K": {"300 K": [-573, -376, -185, -46], "600 K": [-658, -460, -264, -93], "900 K": [-708, -510, -313, -128]}, "seebeck_coefficient_by_axis_microvolt_per_K": {"best conducting": {"300 K": [-620, -422, -229, -75], "600 K": [-707, -509, -312, -134], "900 K": [-757, -559, -362, -174]}, "second": {"300 K": [-608, -410, -217, -70], "600 K": [-697, -499, -303, -129], "900 K": [-750, -552, -355, -170]}, "third": {"300 K": [-665, -467, -271, -96], "600 K": [-751, -553, -355, -166], "900 K": [-803, -605, -407, -215]}}, "conductivity_over_relaxation_time_1e18_per_ohm_m_s": {"300 K": [0.016, 0.16, 1.5, 14], "600 K": [0.014, 0.14, 1.4, 13], "900 K": [0.013, 0.13, 1.3, 12]}, "conductivity_over_relaxation_time_by_axis_1e18_per_ohm_m_s": {"best conducting": {"300 K": [0.025, 0.25, 2.4, 22], "600 K": [0.022, 0.22, 2.2, 20], "900 K": [0.02, 0.2, 2.0, 19]}, "second": {"300 K": [0.019, 0.19, 1.8, 14], "600 K": [0.015, 0.15, 1.5, 13], "900 K": [0.013, 0.13, 1.3, 12]}, "third": {"300 K": [0.0038, 0.039, 0.41, 5.6], "600 K": [0.005, 0.05, 0.51, 5.7], "900 K": [0.0056, 0.056, 0.56, 5.9]}}, "fermi_level_above_the_conduction_band_bottom_eV": {"300 K": [-0.12, -0.06, 0.0, 0.12], "600 K": [-0.3, -0.18, -0.06, 0.1], "900 K": [-0.5, -0.33, -0.14, 0.07]}, "conductivity_mass_in_electron_masses": {"300 K": [1.8, 1.8, 1.8, 2.0], "600 K": [2.0, 2.0, 2.0, 2.2], "900 K": [2.2, 2.2, 2.2, 2.3]}, "seebeck_mass_in_electron_masses": {"300 K": [2.6, 2.6, 2.6, 2.6], "600 K": [2.6, 2.6, 2.7, 2.7], "900 K": [2.7, 2.7, 2.7, 2.7]}, "highest_power_factor_over_relaxation_time_1e10_W_per_m_K2_s": {"300 K": 9.6, "600 K": 24, "900 K": 39}, "doping_at_that_power_factor_per_cm3": {"300 K": 3e+20, "600 K": 9e+20, "900 K": 1e+21}, "seebeck_coefficient_at_that_power_factor_microvolt_per_K": {"300 K": -142, "600 K": -144, "900 K": -179}, "gap_of_these_bands_eV": 4.16}, "structure": {"cell": {"a": 5.154, "b": 5.226, "c": 5.332, "beta": 99.41}, "sites": [["Zr", "4e", 0.2239, 0.0422, 0.2903], ["O", "4e", 0.0503, 0.7428, 0.5224], ["O", "4e", 0.4313, 0.1673, 0.6551]], "relaxed_in": "r²SCAN", "starting_structure": "a measured one from the Crystallography Open Database"}, "ground_state": {"method": "r²SCAN", "program": "dft", "energy_above_hull_meV_per_atom": 0, "magnetic_order": "none"}, "notes_on_the_results": {"notes": ["The bands have a gap of 4.16 eV, against a gap of 4.16 eV without spin–orbit coupling.", "Within 0.3 eV of their bottom, the conduction bands have minima at the zone-boundary point k = (0.5, 0, 0) (one valley). Here k is in the reciprocal axes of the conventional cell. Valleys with a barrier of under 15 meV between them count as one.", "The highest power factor is sought among the dopings of 10¹⁷ to 10²¹ per cm³ that give the coefficient the carriers' own sign, and leave the Fermi level within 0.5 eV of the gap. At 900 K it is still rising at one of those limits."]}, "run_times": {"this_property": ["r²SCAN+SOC single point with band energies, 2 runs (12 atoms, 72 k-points): 46 s (bands at 87 k-points) and 86 s (bands at 202 k-points) on 16 vCPUs.", "BoltzTraP2, band interpolation and Boltzmann transport (12 atoms, 11 bands, 253 irreducible k-points): 8 s on 4 vCPUs (Intel Xeon).", "BoltzTraP2, band interpolation and search for valleys (12 atoms, 11 bands, 253 irreducible k-points): 3 s on 4 vCPUs (Intel Xeon).", "Together these used 36 vCPU-minutes."]}}